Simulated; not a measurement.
{"formula": "ZrCl2", "space_group": "R3m", "property": "relaxed structure and ground state", "method": {"name": "HSEsol", "program": "dft", "in_general": "The crystal is relaxed with density functional theory in a plane-wave PAW code, using HSEsol, a hybrid of PBEsol with a quarter of exact exchange at short range, with spin. DFT starts from a learned potential's guess (PET-MAD or PET-OMat) where that lies near the starting structure, and from the starting structure too where the guess goes far. A few collinear magnetic orders are tried wherever a moment survives, and the relaxation keeps the starting symmetry unless such an order lowers it. All this is at 0 K, for perfectly ordered crystals, without zero-point energy, spin–orbit coupling, a Hubbard U or long-range dispersion forces. Here r²SCAN relaxes each crystal first and searches its magnetic orders. HSEsol then relaxes it again on a coarser k-mesh, and its energy is corrected to the usual mesh by the change that r²SCAN shows between the two. In HSE06, where we tested it, that leaves an error of about 2 meV per atom in an insulator, and up to 20 in a metal. Where both functionals give a crystal no moments and a gap of over 0.15 eV, and r²SCAN shows that the coarser mesh displaces its structure, that is corrected in the same way.", "caveats": ["HSEsol keeps HSE06's screening length, which HSE06's authors chose partly by its agreement with 13 solids' measured band gaps, and this crystal may have been among them."]}, "values": {"volume_Å3_per_atom": 22.44, "density_g_per_cm3": 4.0, "formation_energy_eV_per_atom": -1.923, "band_gap_eV": 1.41, "least_direct_gap_eV": 2.19, "magnetic_order": "none"}, "structure": {"cell": {"a": 3.355, "c": 20.722}, "sites": [["Zr", "3a", 0, 0, 0], ["Cl", "3a", 0, 0, 0.2518], ["Cl", "3a", 0, 0, 0.4148]], "relaxed_in": "HSEsol", "starting_structure": "a measured one from the Crystallography Open Database", "before_relaxation": {"space_group": "R3m", "cell": {"a": 3.382, "c": 19.38}, "sites": [["Zr", "3a", 0, 0, 0], ["Cl", "3a", 0, 0, 0.246], ["Cl", "3a", 0, 0, 0.421]]}}, "measured": ["Measured at an unlisted temperature: a = 3.382 Å and c = 19.380 Å (Vestnik Moskovskogo Universiteta, Khimiya 14, 67, 1973; COD 1530902). The relaxed volume is 5.2% larger. In the measured cell, the relaxed fractional coordinates put every atom within 0.12 Å of its measured place."], "notes_on_the_results": {"notes": ["Relaxed ZrCl₂: space group R3m, 3 atoms in the primitive cell, 22.44 Å³ per atom, 4.00 g/cm³", "Neighbours: Zr has 6 Cl at 2.57 Å and 6 Zr at 3.36 Å [ZrCl₆ trigonal prism]. Cl1 has 3 Zr at 2.57 Å. Cl2 has 3 Zr at 2.57 Å.", "The strongest bonds, judged by their lengths, form layers, and the shortest contact between those is Cl–Cl at 4.03 Å.", "Formation energy: −1.923 eV per atom, from ω-Zr (space group P6/mmm; HSEsol puts this form 12 meV per atom lower than hcp Zr) and Cl₂ molecules.", "Magnetism: no moments. No lower state with moments came from a search in r²SCAN.", "r²SCAN had relaxed the crystal to 22.56 Å³ per atom.", "Band gap (HSEsol): 1.41 eV, indirect, from a point near k = (0.33, 0.33, 0) to a point near k = (0.12, 0.13, 0). The least direct gap is 2.19 eV, at the zone-boundary point k = (0, 0, 1.5). On this structure r²SCAN's gap is 1.06 eV, and its least direct gap is 1.72 eV. Here k is in the reciprocal axes of the conventional cell."]}, "run_times": {"this_calculation": ["r²SCAN single point, 5 runs: from 1 s (3 atoms, 100 k-points, light settings) to 16 s (3 atoms, 196 k-points, spin-polarised) on 4 vCPUs (Intel Xeon), summing to 35 s.", "r²SCAN relaxation, 2 runs (3 atoms): 16 s (578 k-points, 4 steps) and 26 s (196 k-points, 7 steps) on 4 vCPUs (Intel Xeon).", "HSEsol relaxation (3 atoms, 100 k-points, 9 steps): 1.9 min on 16 vCPUs (Intel Xeon).", "r²SCAN single point with band energies, 2 runs (3 atoms, 196 k-points): 5 s (bands at 26 k-points) and 7 s (bands at 90 k-points) on 4 vCPUs (Intel Xeon).", "HSEsol single point with band energies (3 atoms, 256 k-points, bands at 3 k-points): 24 s on 16 vCPUs (AMD EPYC).", "Together these used 42 vCPU-minutes."]}}